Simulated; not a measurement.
{"formula": "NbRhPt2", "space_group": "P4/mmm", "property": "Bader charges", "method": {"name": "r²SCAN, with Bader's analysis of the density", "program": "our DFT code", "known_error": "In our tests on over 100 crystals, our DFT code's and VASP's mean charges of an element differed by 0.01 e in the median, and by about 0.3 e at most, in perchlorates, where our DFT code's match a calculation with all the electrons."}, "notes": ["A Bader charge is not an oxidation state: in a salt it's usually smaller, and in an alloy it also counts how the atoms share the space.", "Our own script averages the atoms' charges, and gives any maximum of the density on a bond between two like atoms of a non-metal or metalloid to those atoms.", "Electrons between the atoms, as in an electride, count as an atom's unless the density has a maximum there.", "The values leave out spin–orbit coupling."], "structure": {"cell": {"a": 3.9, "c": 4.008}, "sites": [["Nb", "1a", 0, 0, 0], ["Rh", "1c", 0.5, 0.5, 0], ["Pt", "2e", 0, 0.5, 0.5]], "relaxed_in": "r²SCAN", "starting_structure": "a calculated one from the Alexandria database"}, "values": {"mean_charges_e": {"Nb": 1.65, "Rh": -0.29, "Pt": -0.68}, "mean_basin_volumes_Å3": {"Nb": 11.8, "Rh": 14.9, "Pt": 17.1}}, "ground_state": {"method": "r²SCAN", "program": "our DFT code", "energy_above_hull_meV_per_atom": 29, "magnetic_order": "none"}, "run_times": {"this_property": ["Our DFT code, r²SCAN single point with Bader charges (4 atoms, 3,528 k-points): 22 s on 4 vCPUs (AMD EPYC)."]}}